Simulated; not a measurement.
{"formula": "PuZrF6", "space_group": "Fm-3m", "property": "relaxed structure and formation energy", "method": {"name": "r²SCAN", "program": "dft", "known_error": "On compounds of Pa to Cm in our tests, with or without rVV10, it missed over 50 measured formation enthalpies by 0.07 to 0.08 eV per atom and 147 volumes by 2.2% on average."}, "notes": ["A learned potential took the relaxation's first steps, and DFT finished it. No distortion of lower symmetry was looked for, except any that an order of spins or orbitals brings, so the crystal may be unstable against one.", "The hull is built from a list of measured and predicted phases of these elements, in the same method. Most of those were relaxed by a learned potential and then loosely by DFT, which in a few left the potential's cell as it was.", "In our tests the cohesive energies of 22 transition metals missed by 0.4 eV per atom on average, and a compound carries its elements' errors in proportion.", "In our tests the cohesive energies of Th to Cm missed by up to 1 eV per atom.", "The density takes Pu's mass number as 244.", "Our list of phases has no other structure of this formula, so none was compared.", "A partly filled 5f shell has several states in r²SCAN, and a calculation can end in one that is up to 0.1 eV per atom above the lowest, with another gap and another ranking of the magnetic orders. In our tests, r²SCAN's volumes for metals with moments on plutonium ran from 6% too small to 10% too large.", "The moments on plutonium are the spins alone, without the orbital moment, which opposes the spin and is usually as large or larger. The real moments on plutonium, and their order, may be quite different, and in many such metals they vanish. With five 5f electrons plutonium's real moment is about 1 μB at most, and with six it is zero, so a larger spin here doesn't mean a larger real moment.", "Plutonium has no stable isotope, so this crystal is radioactive.", "Without a U, r²SCAN can turn an insulating oxide or halide with moments into a metal.", "r²SCAN can give a metal moments that are too large, or that the real one lacks, and can choose the wrong order."], "caution": "Some of these results are doubtful; see the notes after them.", "values": {"formation_energy_eV_per_atom": -3.83, "energy_above_hull_meV_per_atom": 163, "cohesive_energy_eV_per_atom": 5.61, "band_gap_eV": 0.0, "states_at_fermi_level_per_eV_per_atom": 0.26, "unenhanced_sommerfeld_coefficient_mJ_per_K2_per_mol_of_atoms": 0.62, "density_g_per_cm3": 4.22, "volume_Å3_per_atom": 22.1, "magnetic_order": "ferromagnetic", "kind_of_order_is_decided_in_this_method": false, "net_moment_μB_per_formula_unit": 6.0, "formation_energy_with_spin_orbit_eV_per_atom": -3.791, "band_gap_with_spin_orbit_eV": 0.0, "states_at_fermi_level_with_spin_orbit_per_eV_per_atom": null, "dimensions_of_bonding": 3, "is_polar": false, "nearest_neighbours_Å": {"Zr–F": 2.04, "Pu–F": 2.41}, "neighbours": {"Pu": "6 F at 2.41 Å [PuF₆ octahedron]", "Zr": "6 F at 2.04 Å [ZrF₆ octahedron]", "F": "1 Zr at 2.04 Å and 1 Pu at 2.41 Å"}, "lowest_mixture_of_other_formulas": [{"formula": "PuF3", "space_group": "P6_3cm", "share_of_atoms": 0.5, "formation_energy_eV_per_atom": -4.194, "structure_is_by_analogy": true}, {"formula": "ZrF4", "space_group": "P2_1/c", "share_of_atoms": 0.469, "formation_energy_eV_per_atom": -4.045, "structure_is_from": "the Materials Project"}, {"formula": "Zr", "share_of_atoms": 0.031}], "energy_above_that_mixture_meV_per_atom": 163}, "structure": {"cell": {"a": 8.909}, "sites": [["Pu", "4a", 0, 0, 0], ["Zr", "4b", 0.5, 0.5, 0.5], ["F", "24e", 0.2707, 0, 0]], "relaxed_in": "r²SCAN", "before_relaxation": {"source": "a calculated one from the Alexandria database", "space_group": "Fm-3m", "cell": {"a": 8.933}, "sites": [["Pu", "4a", 0, 0, 0], ["Zr", "4b", 0.5, 0.5, 0.5], ["F", "24e", 0.267, 0, 0]]}}, "notes_on_the_results": {"notes": ["The values with spin–orbit coupling rest on a further run, with no atom moved and the spins started along c. All the others leave it out. With Pa to Cm we haven't tested the coupling's effect on the formation energy against measurement, and it can differ much between functionals and between programs. The states vary steeply with energy near the Fermi level, so their average can be far from the density at that level itself.", "The states at the Fermi level are averaged over about 0.1 eV. Its bands overlap so little that this average may be what gives it most of them, so they and the Sommerfeld coefficient are only rough.", "Through its 6 F, Pu shares corners with 6 Zr. Through its 6 F, Zr shares corners with 6 Pu.", "The formation energy is relative to distorted δ-Pu (not its usual form, antiferromagnetic in r²SCAN, unlike the real metal), ω-Zr (lower in r²SCAN than its usual form) and F₂ molecules.", "The magnetic order is undecided, since the lowest states are too close to rank with confidence.", "A distortion to a lower symmetry strains the crystal by up to 0.5%, which is averaged out in the structure that is given. Before that averaging, Pu has 6 F (2 at 2.39 and 4 at 2.42 Å).", "Any gap is under 0.05 eV, as the valence and conduction bands touch or nearly do. They are at most 0.02 eV apart. DFT can miss strong correlation in the 5f bands of plutonium, so the real states at the Fermi level may be quite different.", "With spin–orbit coupling it has no gap, as the valence and conduction bands, of both spins together, overlap by at least 0.09 eV."]}, "run_times": {"relaxation_and_ground_state": ["The learned potential PET-OMat, first guess at the structure, which DFT may not use (8 atoms): 8 s on 4 vCPUs (AMD EPYC).", "r²SCAN single point, 15 runs (spin-polarised): from 10 s (8 atoms, 4×4×4 k-mesh, light settings) to 5.8 min (16 atoms, 64 k-points, light settings) on 4 vCPUs (Intel Xeon), summing to 15 min.", "r²SCAN single point, 2 runs (16 atoms, 256 k-points, spin-polarised): 28 to 45 s each on 16 vCPUs (Intel Xeon).", "r²SCAN relaxation (8 atoms, 6×6×6 k-mesh, spin-polarised, 5 steps): 62 s on 4 vCPUs (Intel Xeon).", "r²SCAN relaxation, 3 runs (spin-polarised): from 35 s (8 atoms, 8×8×8 k-mesh, 5 steps) to 81 s (16 atoms, 108 k-points, 5 steps) on 16 vCPUs, summing to 2.9 min.", "r²SCAN single point with band energies, 2 runs (8 atoms, 8×8×8 k-mesh, spin-polarised): 38 s (bands at 114 k-points) and 54 s (bands at 349 k-points) on 16 vCPUs (Intel Xeon).", "r²SCAN single point with band energies (8 atoms, 8×8×8 k-mesh, bands at 10 k-points, spin-polarised): 2.1 min on 4 vCPUs (Intel Xeon).", "r²SCAN single point with density of states (8 atoms, 5×5×5 k-mesh, 10×10×10 k-mesh for the density of states, spin-polarised): 11 s on 16 vCPUs (Intel Xeon).", "r²SCAN+SOC single point with density of states (8 atoms, 5×5×5 k-mesh, 10×10×10 k-mesh for the density of states): 2.0 min on 16 vCPUs (Intel Xeon).", "r²SCAN+SOC single point with band energies (8 atoms, 5×5×5 k-mesh, bands at 12 k-points): 55 s on 16 vCPUs (Intel Xeon).", "Together these used 3.6 vCPU-hours."]}}